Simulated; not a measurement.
{"formula": "Sr3Ca3As4P2", "space_group": "P-62m", "property": "Seebeck coefficient against doping and temperature", "of": {"carriers": "holes"}, "method": {"name": "Boltzmann equation at a constant relaxation time, on r²SCAN's bands with spin–orbit coupling and without rVV10", "program": "The DFT code and BoltzTraP2 26.3.1", "known_error": "In our tests on 18 doped crystals with gaps under 1 eV in r²SCAN, it missed 76 measured coefficients by 24 μV/K in the median, and nine in ten by under 100."}, "notes": ["BoltzTraP2 interpolated the bands from 217 k-points that symmetry leaves distinct, and misses further points near the edges by about 1 meV.", "The undoped values hang on the gap, and the coefficient above all on the assumption that electrons and holes have the same relaxation time. At 300 K they hold only for a perfect crystal, since a real one's defects can outnumber so few carriers.", "Each mass is that of one parabolic band with as many holes and the same conductivity or Seebeck coefficient. Those are of the holes alone, and count the undoped crystal's own among them.", "The values without an axis are for grains of all orientations side by side.", "While one sign of carrier conducts, the coefficient depends on how the relaxation time changes with energy, and not on its length. The second set of values has scattering in proportion to the density of states, which in doped crystals missed measurements by more, nearly always falling short, and sometimes had the wrong sign.", "Doping only moves the Fermi level in the static crystal's bands, which is crude at 10²¹ per cm³. Phonon drag and polarons are left out, and whether the crystal can be so doped or so heated isn't calculated."], "caution": "Some of these results are doubtful; see the notes after them.", "values": {"net_doping_per_cm3": [1e+18, 1e+19, 1e+20, 1e+21], "seebeck_coefficient_microvolt_per_K": {"300 K": [420, 230, 92, 31], "600 K": [-55, 303, 169, 59], "900 K": [-162, 4, 212, 81]}, "seebeck_coefficient_with_scattering_by_density_of_states_microvolt_per_K": {"300 K": [362, 175, 34, 7], "600 K": [-23, 231, 89, 12], "900 K": [-104, 14, 126, 19]}, "seebeck_coefficient_by_axis_microvolt_per_K": {"a": {"300 K": [420, 230, 92, 32], "600 K": [346, 332, 169, 57], "900 K": [265, 310, 221, 76]}, "c": {"300 K": [420, 231, 93, 31], "600 K": [-229, 272, 169, 61], "900 K": [-282, -149, 201, 87]}}, "conductivity_over_relaxation_time_1e18_per_ohm_m_s": {"300 K": [0.049, 0.49, 4.4, 32], "600 K": [0.17, 0.47, 4.2, 31], "900 K": [1.1, 1.0, 3.9, 28]}, "conductivity_over_relaxation_time_by_axis_1e18_per_ohm_m_s": {"a": {"300 K": [0.04, 0.4, 3.6, 26], "600 K": [0.078, 0.37, 3.4, 25], "900 K": [0.36, 0.52, 3.1, 22]}, "c": {"300 K": [0.068, 0.67, 6.2, 44], "600 K": [0.36, 0.67, 5.8, 42], "900 K": [2.6, 2.1, 5.4, 39]}}, "undoped_seebeck_coefficient_microvolt_per_K": {"300 K": -309, "600 K": -211, "900 K": -179}, "undoped_seebeck_coefficient_with_scattering_by_density_of_states_microvolt_per_K": {"300 K": -252, "600 K": -151, "900 K": -117}, "undoped_seebeck_coefficient_by_axis_microvolt_per_K": {"a": {"300 K": 337, "600 K": 264, "900 K": 255}, "c": {"300 K": -508, "600 K": -343, "900 K": -292}}, "undoped_conductivity_over_relaxation_time_1e18_per_ohm_m_s": {"300 K": 0.0022, "600 K": 0.19, "900 K": 1.1}, "undoped_conductivity_over_relaxation_time_by_axis_1e18_per_ohm_m_s": {"a": {"300 K": 0.00077, "600 K": 0.061, "900 K": 0.35}, "c": {"300 K": 0.0051, "600 K": 0.44, "900 K": 2.7}}, "undoped_carriers_of_each_sign_per_cm3": {"300 K": 1.3e+16, "600 K": 1.3e+18, "900 K": 8.5e+18}, "fermi_level_below_the_valence_band_top_eV": {"300 K": [-0.06, 0.01, 0.12, 0.39], "600 K": [-0.15, -0.06, 0.09, 0.37], "900 K": [-0.16, -0.12, 0.05, 0.35]}, "conductivity_mass_in_electron_masses": {"300 K": [0.57, 0.58, 0.64, 0.88], "600 K": [0.63, 0.63, 0.68, 0.92], "900 K": [0.71, 0.71, 0.74, 1.0]}, "seebeck_mass_in_electron_masses": {"300 K": [0.57, 0.58, 0.7, 1.0], "600 K": [0.68, 0.69, 0.79, 1.0], "900 K": [0.8, 0.8, 0.85, 0.94]}, "highest_power_factor_over_relaxation_time_1e10_W_per_m_K2_s": {"300 K": 4.3, "600 K": 14, "900 K": 24}, "doping_at_that_power_factor_per_cm3": {"300 K": 2e+20, "600 K": 3e+20, "900 K": 4e+20}, "seebeck_coefficient_at_that_power_factor_microvolt_per_K": {"300 K": 66, "600 K": 108, "900 K": 135}, "with_a_coefficient_of_at_least_100_microvolt_per_K": {"highest_power_factor_over_relaxation_time_1e10_W_per_m_K2_s": {"300 K": 3.6}, "doping_at_that_power_factor_per_cm3": {"300 K": 8e+19}, "seebeck_coefficient_at_that_power_factor_microvolt_per_K": {"300 K": 100}}, "gap_of_these_bands_eV": 0.35}, "structure": {"cell": {"a": 7.951, "c": 6.034}, "sites": [["Sr", "3f", 0.3527, 0, 0], ["Ca", "3g", 0.6948, 0, 0.5], ["As", "4h", "1/3", "2/3", 0.2945], ["P", "2e", 0, 0, 0.1931]], "relaxed_in": "r²SCAN+rVV10", "starting_structure": "a calculated one from the Open Quantum Materials Database"}, "ground_state": {"method": "r²SCAN+rVV10", "program": "dft", "energy_above_hull_meV_per_atom": 18, "magnetic_order": "none"}, "notes_on_the_results": {"notes": ["The undoped crystal's own electrons and holes change the coefficient by 10 μV/K or more up to 10¹⁹ per cm³ at 600 K and up to 10²⁰ at 900 K, and the second set's often at heavier doping and lower temperature too. Those values, of which some even have their sign reversed, hang on the gap, and on giving electrons and holes the same relaxation time. r²SCAN usually makes a gap too narrow. HSE06 gives these bands a gap of 0.65 eV.", "The bands have a gap of 0.35 eV, against a gap of 0.41 eV without spin–orbit coupling.", "Within 0.3 eV of their top, the valence bands have maxima at Γ (one valley) and at Γ (one valley, 0.14 eV lower).", "The highest power factor is sought among the dopings of 10¹⁷ to 10²¹ per cm³ that give the coefficient the carriers' own sign, and leave the Fermi level within 0.5 eV of the gap. At 300 K its coefficient is under 100 μV/K in size, so the carriers' own conduction of heat would leave a poor thermoelectric.", "The remaining notes are on the crystal's structure and ground state.", "In r²SCAN+rVV10, a gap as narrow as this crystal's is often half the real one, or less."]}, "run_times": {"this_property": ["r²SCAN single point, 2 runs (12 atoms): 14 s (36 k-points) and 18 s (150 k-points) on 4 vCPUs (AMD EPYC).", "r²SCAN single point with band energies (12 atoms, 80 k-points, bands at 64 k-points): 14 s on 16 vCPUs (AMD EPYC).", "r²SCAN single point with band energies (12 atoms, 80 k-points, bands at 6 k-points): 15 s on 4 vCPUs (AMD EPYC).", "r²SCAN+SOC single point with band energies, 4 runs (12 atoms, 80 k-points): from 28 s (bands at 20 k-points) to 78 s (bands at 77 k-points) on 16 vCPUs, summing to 3.2 min.", "BoltzTraP2, band interpolation and Boltzmann transport (12 atoms, 18 bands, 217 irreducible k-points): 11 s on 4 vCPUs (AMD EPYC).", "BoltzTraP2, band interpolation and search for valleys (12 atoms, 18 bands, 217 irreducible k-points): 8 s on 4 vCPUs (AMD EPYC).", "Together these used 60 vCPU-minutes."]}}